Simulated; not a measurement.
{"material": "amorphous Hf₅₃W₂₈Ge₁₂Ti₇ oxide", "nominal_atomic_percent": {"Ge": 3.66, "Hf": 16.16, "O": 69.51, "Ti": 2.13, "W": 8.54}, "how_its_cells_were_made": "The learned potential PET-MAD-S 1.6 cooled 6 melts of about 100 atoms (starting temperature 4300 to 4500 K) at 95 to 99 K/ps, with its pressure corrected to DFT's, to 45% of their starting temperature, and then to 300 K in a few ps. VASP, in r²SCAN+rVV10 without spin, then relaxed each glass's atoms and volume at 0 K. Springs kept the hot anions from pairing. So fast a quench leaves more disorder than a real glass has, and the composition may really crystallise or unmix.", "cell": "Number 3 of 6. One cell's values scatter about the glass's.", "atoms_in_the_cell": {"Ge": 4, "Hf": 16, "O": 68, "Ti": 2, "W": 8}, "structure": {"method": "A learned potential's quench, last relaxed in r²SCAN+rVV10 by our DFT code.", "cubic_cell_side_angstrom": 11.221, "positions_angstrom": {"Ge": [[4.03, 5.58, 5.63], [10.09, 9.81, 5.28], [6.34, 7.66, 3.66], [1.4, 2.77, 0.14]], "Hf": [[0.74, 7.82, 9.24], [9.21, 0.67, 7.73], [11.08, 5.17, 0.5], [8.34, 6.09, 1.66], [8.15, 9.47, 10.17], [3.39, 1.34, 9.5], [6.03, 3.24, 7.79], [7.89, 5.84, 9.61], [4.54, 9.34, 5.36], [7.44, 8.53, 7.01], [1.85, 7.71, 5.82], [3.83, 1.46, 1.81], [4.9, 10.18, 11.21], [2.95, 8.83, 2.4], [2.98, 5.15, 2.24], [5.77, 4.18, 2.85]], "O": [[2.37, 6.95, 2.5], [9.66, 5.42, 8.47], [8.88, 9.7, 0.83], [5.72, 9.88, 7.16], [6.69, 10.93, 10.16], [8.04, 10.19, 8.13], [2.56, 0.93, 7.71], [4.49, 1.13, 0.04], [6.7, 3.47, 4.53], [9.85, 9.75, 3.5], [2.72, 9.03, 4.36], [7.89, 3.8, 6.76], [4.2, 4.1, 8.44], [9.1, 8.61, 6.01], [7.5, 4.41, 2.02], [6.94, 4.22, 9.24], [10.26, 5.21, 2.47], [3.92, 10.63, 1.81], [9.22, 5.47, 11.09], [7.76, 7.8, 8.99], [2.62, 6.57, 8.84], [4.21, 10.63, 9.41], [7.4, 0.68, 5.0], [0.97, 9.24, 2.09], [1.04, 4.32, 8.36], [7.71, 7.71, 2.64], [8.94, 5.35, 4.62], [6.31, 5.96, 4.19], [9.71, 0.16, 5.9], [0.53, 9.52, 5.68], [1.52, 0.73, 5.29], [4.13, 7.37, 5.87], [0.63, 7.51, 7.35], [1.48, 4.25, 1.27], [7.45, 6.47, 6.69], [5.13, 6.27, 9.71], [10.88, 4.39, 5.88], [2.83, 9.59, 6.75], [1.26, 4.55, 3.72], [5.13, 6.08, 1.89], [6.51, 8.6, 5.15], [5.46, 4.85, 6.42], [10.14, 2.5, 7.97], [0.25, 6.95, 4.53], [11.06, 3.35, 10.84], [0.12, 11.07, 7.93], [4.17, 3.52, 1.74], [7.05, 6.42, 0.15], [1.55, 9.6, 9.72], [5.59, 1.94, 2.92], [9.6, 0.19, 9.73], [1.27, 1.05, 10.14], [2.75, 3.23, 10.26], [3.38, 5.66, 0.18], [7.33, 1.41, 7.84], [3.9, 8.4, 0.48], [10.31, 8.97, 9.76], [0.68, 6.49, 10.63], [1.92, 1.67, 1.4], [4.9, 8.54, 3.3], [10.19, 7.53, 1.54], [5.19, 2.16, 6.18], [4.74, 0.02, 4.61], [4.03, 4.79, 4.04], [11.1, 10.69, 0.57], [2.33, 5.7, 5.99], [6.32, 8.73, 11.18], [5.14, 1.66, 8.7]], "Ti": [[5.22, 7.03, 0.3], [6.11, 0.03, 8.43]], "W": [[10.38, 9.27, 1.83], [7.42, 5.03, 5.57], [3.55, 5.31, 9.62], [10.69, 4.17, 7.7], [5.9, 1.44, 4.71], [1.59, 11.0, 6.7], [10.99, 5.29, 4.2], [0.14, 10.79, 10.03]]}}, "density": {"method": "The volume that VASP's r²SCAN+rVV10 gave after the learned potential's quench.", "known_error": "It was 4% from the measured density (root mean square) in 45 oxide glasses and dense films.", "g_per_cm3": 6.82}, "thermal_conductivity": {"method": "Calculated by the harmonic theory of Allen and Feldman, in r²SCAN+rVV10 without spin, by our plane-wave PAW DFT code. That relaxed the cell's atoms again at its volume, to 0.003 eV/Å, and found its force constants by perturbation theory, at 500 eV and Γ. They were interpolated to 4×4×4 wavevectors, with the long-ranged forces of the Born charges. A mode's diffusivity sums its couplings to the others by the heat flux, and we gave that sum's delta function a Gaussian's standard deviation of 1.1 meV, which is four spacings of the lower half of the modes. The modes have Bose–Einstein statistics, and the structure is frozen at every temperature. Anharmonicity, the long free paths of sound waves, any electrons' heat and a film's interfaces are left out.", "known_error": "It usually reads low, and it failed its check on films. For about 55 bulk oxide glasses at room temperature, it gave a median 0.8 of the measured value, and 0.65 to 1.1 for eight in ten. About a quarter of those were measured as diffusivities, which we multiplied by our own heat capacities. For 19 oxide and nitride films the median was 0.8 too, but that range was 0.5 to 1.6, and it predicted the changes between one laboratory's films no better than assuming none. In–Zn and In–Ga–Zn oxides read 0.45 to 0.75, and no oxide of Hf or Zr could be checked. Other temperatures are nearly unchecked, and the cold values can be much lower still, as Si₃N₄'s was at 100 K.", "at_300_k_w_per_m_k": 0.587, "along_x_y_and_z_at_300_k_w_per_m_k": [0.593, 0.567, 0.6], "by_temperature_w_per_m_k": {"100 K": 0.312, "150 K": 0.413, "200 K": 0.488, "250 K": 0.544, "300 K": 0.587, "400 K": 0.644, "500 K": 0.679, "600 K": 0.7}}, "dielectric_response": {"method": "Perturbation theory in r²SCAN+rVV10 by our DFT code, on a shifted 2×2×2 mesh, with the ions' part from the harmonic modes at Γ. One soft mode can dominate that part in a cell.", "known_error": "These weren't themselves checked against measurements. In 356 oxide cells both constants were a median 2% above those of a method in VASP, whose static constant erred by about 25% against measured oxides. That one was 1.6 to 1.8 times too high for five of nine films with much La or Zr, and only 0.4 to 0.6 of the four highest measured constants, those of Nb₂O₅, SrTa₂O₆, LaLuO₃ and a bismuth borate.", "electronic_dielectric_constant": 3.8, "static_dielectric_constant": 15.6, "mean_born_charges_e": {"Ge": 3.78, "Hf": 5.05, "O": -2.19, "Ti": 4.37, "W": 5.51}}, "run_times": ["r²SCAN+rVV10 relaxation, perturbation theory with a field and Allen–Feldman sums in our DFT code (98 atoms): 850 s on 16 vCPUs (AMD EPYC)."]}